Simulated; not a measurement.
{"formula": "La2Ti2O7", "space_group": "P2_1", "property": "Bader charges", "method": {"name": "r²SCAN, with Bader's analysis of the density", "program": "our DFT code", "known_error": "In our tests on over 100 crystals, our DFT code's and VASP's mean charges of an element differed by 0.01 e in the median, and by about 0.3 e at most, in perchlorates, where our DFT code's match a calculation with all the electrons."}, "notes": ["Sites are numbered by element in the order of the structure's list, and are given only where an element's atoms differ by 0.05 e or more.", "A Bader charge is not an oxidation state: in a salt it's usually smaller, and in an alloy it also counts how the atoms share the space.", "Our own script averages the atoms' charges, and gives any maximum of the density on a bond between two like atoms of a non-metal or metalloid to those atoms.", "The remaining notes are on the crystal's structure and ground state.", "In a wide-gap oxide of Ti, V, Nb, Ta, Mo or W, the gap in r²SCAN is typically 0 to 15% below the measured edge of absorption, by our tests."], "values": {"mean_charges_e": {"La": 2.2, "Ti": 2.3, "O": -1.29}, "charges_of_unlike_sites_e": {"La1": 2.21, "La2": 2.17, "La3": 2.16, "La4": 2.24, "O1": -1.33, "O2": -1.3, "O3": -1.26, "O4": -1.25, "O5": -1.27, "O6": -1.3, "O7": -1.31, "O8": -1.3, "O9": -1.29, "O10": -1.21, "O11": -1.29, "O12": -1.3, "O13": -1.33, "O14": -1.25}, "mean_basin_volumes_Å3": {"La": 17.7, "Ti": 7.0, "O": 13.0}}, "structure": {"cell": {"a": 7.784, "b": 5.563, "c": 13.08, "beta": 98.58}, "sites": [["La", "2a", 0.1475, 0, 0.0819], ["La", "2a", 0.2267, 0.5901, 0.4026], ["La", "2a", 0.2792, 0.0959, 0.6148], ["La", "2a", 0.3504, 0.5433, 0.8892], ["Ti", "2a", 0.0319, 0.5842, 0.6193], ["Ti", "2a", 0.0774, 0.0534, 0.8225], ["Ti", "2a", 0.417, 0.5491, 0.1741], ["Ti", "2a", 0.4725, 0.0855, 0.379], ["O", "2a", 0.0333, 0.3305, 0.5177], ["O", "2a", 0.0297, 0.8954, 0.686], ["O", "2a", 0.0864, 0.7928, 0.9076], ["O", "2a", 0.1033, 0.3856, 0.7265], ["O", "2a", 0.1217, 0.2734, 0.9303], ["O", "2a", 0.1741, 0.6318, 0.1952], ["O", "2a", 0.2233, 0.0504, 0.3925], ["O", "2a", 0.2733, 0.6607, 0.5932], ["O", "2a", 0.3273, 0.0209, 0.8083], ["O", "2a", 0.3835, 0.278, 0.1028], ["O", "2a", 0.4033, 0.7633, 0.0611], ["O", "2a", 0.4381, 0.3998, 0.3154], ["O", "2a", 0.4761, 0.3298, 0.5197], ["O", "2a", 0.4897, 0.8915, 0.2705]], "relaxed_in": "r²SCAN", "starting_structure": "a measured one from the Crystallography Open Database"}, "ground_state": {"method": "r²SCAN", "program": "our DFT code", "energy_above_hull_meV_per_atom": 0, "magnetic_order": "none"}, "run_times": {"this_property": ["Our DFT code, r²SCAN single point with Bader charges (44 atoms, 80 k-points): 47 s on 16 vCPUs (AMD EPYC)."]}}